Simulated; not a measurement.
{"formula": "SrPdF6", "space_group": "R-3", "property": "large polarons", "method": {"name": "r²SCAN, by Fröhlich's model and Feynman's solution of it, from the band masses, the Born charges and the vibrations at Γ", "program": "dft", "known_error": "In our tests on six simple semiconductors and halides, the electrons' coupling lay within 20% of the value that follows from measurements in five (listed by Devreese, arXiv:cond-mat/0004497) and was half of it in CuCl (whose measured phonon we took from memory), and holes, edges of d or f bands and compounds of Pb, Bi or Po weren't tested."}, "notes": ["Masses are in electron masses, at the polar phonons' energy from each band edge, and α is the Fröhlich coupling. The model leaves out short-range forces, which can trap a carrier whatever its α.", "Here k is in the reciprocal vectors of the cell that is given.", "The remaining notes are on the crystal's structure and ground state.", "In our tests on compounds of Rh, Ir, Pd, Pt or Au with oxygen or a halogen, the gap in r²SCAN was typically 30 to 50% narrower than HSE06's, which may itself be too wide."], "caution": "The crystal's structure or ground state is in some doubt; see the notes after the results.", "structure": {"cell": {"a": 5.281, "c": 15.099}, "sites": [["Sr", "3a", 0, 0, 0], ["Pd", "3b", 0, 0, 0.5], ["F", "18f", 0.0352, 0.3088, 0.4254]], "relaxed_in": "r²SCAN", "starting_structure": "a calculated one, made by putting other elements into a structure from the Materials Project or the Crystallography Open Database and relaxing it with the learned potential PET-OMat"}, "values": {"electron_frohlich_coupling": 8.88, "electron_polaron_binding_meV": null, "electron_polaron_mass_m_e": null, "hole_frohlich_coupling": 9.48, "hole_polaron_binding_meV": null, "hole_polaron_mass_m_e": null, "mean_longitudinal_polar_phonon_meV": 36}, "ground_state": {"method": "r²SCAN", "program": "dft", "energy_above_hull_meV_per_atom": 37, "magnetic_order": "none"}, "notes_on_the_results": {"notes": ["ε∞ is 2.53 and ε₀ is 5.44, and 1/ε∞ − 1/ε₀, as a mean over directions, is 0.212. The longitudinal polar modes that screen most lie between 20 and 80 meV. One mean stands for them only roughly.", "Electrons, at the zone-boundary point k = (0, 0.5, 1): the conductivity mass is 4.4, and α uses ⟨√m⟩² = 4.2. Summed over the polar modes, α is 8.88, and with a mean phonon of 36 meV the length √(ħ/2mω) is 5.0 Å. The polaron is bound by 407 meV, and its mass is 310. With the band's anisotropy, the coupling adds to the polaron's mass, to first order, as α = 10.16 would in a round band. By direction and band, the masses run from about 2.2 to 12 or more, so one mass stands for them only roughly. The polaron's binding and mass count as no value, since so strongly coupled a carrier may well trap itself and hop, which a large polaron's model doesn't describe.", "Holes, at the zone-boundary point k = (0.5, 0, 0.5): the conductivity mass is 4.6, and α uses ⟨√m⟩² = 4.8. Summed over the polar modes, α is 9.48, and with a mean phonon of 36 meV the length √(ħ/2mω) is 4.7 Å. The polaron is bound by 450 meV, and its mass is 620. With the band's anisotropy, the coupling adds to the polaron's mass, to first order, as α = 11.95 would in a round band. By direction and band, the masses run from about 2.3 to 30 or more, so one mass stands for them only roughly. The polaron's binding and mass count as no value, since so strongly coupled a carrier may well trap itself and hop, which a large polaron's model doesn't describe. Many carriers would lie further from the edge than the band was followed, so the conductivity mass and the polaron's mass are rough.", "Each band within 0.12 eV of an edge is calculated out to 0.4 Å⁻¹ from it, and interpolated smoothly between the calculated directions. The conductivity mass is from the carriers' mean squared speed in those bands, by Boltzmann's weights. Their kT is set to two fifths of the phonons' energy, so that a parabolic band's current would be carried at that energy.", "For the coupling and the range of masses, a band is taken as a parabola in each direction, which understates α and the polaron's mass where it flattens further out. Where it doesn't reach the phonons' energy, the parabola is fitted where it comes nearest to that, and is rough. In the coupling, a split-off band counts by its Boltzmann factor at 300 K, or is left out if it's over 0.04 eV away and flat in some direction. A polaron's mass is the conductivity mass times the factor that Feynman's whole solution gives for the ellipsoid that best fits its band.", "The remaining notes are on the crystal's structure and ground state.", "The crystal lies 37 meV per atom above another structure of this formula, one built by analogy with a form of BaIrF₆, in space group R-3 too but with its atoms arranged differently."]}, "run_times": {"this_property": ["r²SCAN DFPT Γ-point phonons, permittivity and Born charges with their ground state (8 atoms, 5×5×5 k-mesh, further k-points of its own for the field's response): 16 s on 16 vCPUs (AMD EPYC).", "r²SCAN single point with band energies, 2 runs (8 atoms, 98 k-points, bands at 189 k-points): 21 to 22 s each on 4 vCPUs (Intel Xeon).", "Together these used 7.1 vCPU-minutes."]}}